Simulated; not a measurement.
{"formula": "MgNi2O4", "space_group": "I4_1/a", "property": "surface energy and band edges", "of": {"face": "(1 1 0)", "terminations": ["half a plane of Mg, with O at 0.83 Å beneath it as cut", "half a plane of Mg, with O at 0.83 Å beneath it as cut"]}, "method": {"name": "r²SCAN on a slab, with HSE06 for the band edges that are marked so", "program": "dft", "known_error": "Magnets with a gap are untested, and on ten faces of other crystals ionisation energies were on average 0.8 eV too low in r²SCAN and 0.4 eV off in HSE06, and up to 1.7 and 1.1 too low."}, "notes": ["The slab was started in the crystal's magnetic order, and no other was tried at the face.", "The band edges are the crystal's own, and leave out the face's states in the gap, which either side may hold.", "The moments are sizes, for each element's outermost atoms, however deep those lie. Each is within a sphere whose radius is about 0.4 of its atom's shortest bond, so a change in that bond at the face changes the value by that alone.", "The cut leaves half of one plane on each side, and a face that ends in a whole plane can have very different values.", "The cut breaks 12.0 Ni–O (1.87 to 2.11 Å) and 6.0 Mg–O (1.96 Å) bonds per nm², for the two new faces together.", "The slab's two sides end in the same planes, but their atoms may lie differently, so its energy and stress are their means, and any pair of numbers has one for each.", "The slab's atoms weren't shaken in DFT, so any distortion that orders the orbitals at the face may have been missed. In our tests with a U on six faces whose ions have a choice of orbitals, shaking lowered two surface energies, by 12 and 23%.", "The slab is bare and stoichiometric. A learned potential (PET-OMat) chose its cut and starting positions, from which r²SCAN relaxed it, with its middle held. A reconstruction may have been missed.", "The remaining notes are on the crystal's structure and ground state.", "r²SCAN can choose the wrong magnetic order, or give one to a crystal that really has none."], "caution": "Some of these results are doubtful; see the notes after them.", "values": {"mean_surface_energy_J_per_m2": 1.24, "ionisation_energy_eV": [5.09, 5.07], "electron_affinity_eV": [4.85, 4.83], "ionisation_energy_hse06_eV": [6.2, 6.19], "electron_affinity_hse06_eV": [4.22, 4.21], "empty_surface_states_below_conduction_bottom_eV": 0.12, "mean_tensile_surface_stress_averaged_over_directions_N_per_m": 2.3, "outer_atoms_move_out_from_slab_middle_A": [{"Mg": -0.8}, {"Mg": -0.81}], "moment_within_spheres_of_topmost_atoms_μB": [{"Ni": 0.81}, {"Ni": 0.82}], "their_moment_within_spheres_in_the_crystal_μB": [{"Ni": 0.84}, {"Ni": 0.84}]}, "structure": {"origin_choice": 2, "cell": {"a": 5.855, "c": 8.057}, "sites": [["Mg", "4a", 0, 0.25, 0.125], ["Ni", "8d", 0, 0, 0.5], ["O", "16f", 0.0269, 0.0217, 0.7334]], "relaxed_in": "r²SCAN", "starting_structure": "a calculated one from the Materials Project", "slab": {"atoms": 140, "thickness_A": 20.7, "surface_cell": {"a": 5.78, "b": 11.55, "gamma": 88.4}}}, "ground_state": {"method": "r²SCAN", "program": "dft", "energy_above_hull_meV_per_atom": 22, "magnetic_order": "ferromagnetic"}, "notes_on_the_results": {"notes": ["Relaxing moves Mg atoms by up to 1.3 Å, so the values are of a face that has rearranged, and may no longer end as it was cut.", "In r²SCAN+U (U = 2.4 eV on Ni) the crystal has a gap of 0.37 eV. Here it's relaxed and cut without the U, which our slabs keep only for closed shells, or for magnets with a clear gap. The slab's d or f electrons may still have settled in other orbitals than the crystal's, which isn't checked directly.", "Another cut of this face gives 1.18 J/m², as the mean of its two sides.", "Another cut of this face gives 1.22 J/m².", "The remaining notes are on the crystal's structure and ground state.", "The crystal lies 22 meV per atom above another structure of this formula, one from our own calculations in space group Imma.", "The gap depends on the magnetic order: on the k-points of the final runs in r²SCAN, an order with opposed spins at +2.3 meV per Ni has a gap about 0.4 eV wider than the given order's.", "Without a U, the gap in r²SCAN of a compound with moments on an open d shell can be several times too narrow."]}, "run_times": {"this_property": ["The learned potential PET-OMat, first guess at the structure, which DFT may not use (14 atoms): 12 s on 4 vCPUs (Intel Xeon).", "The learned potential PET-OMat, screening and relaxations of candidate slabs, 4 runs: from 3.0 min (at most 96 atoms, 1 face) to 7.3 min (at most 96 atoms, 12 faces) on 16 vCPUs (AMD EPYC), summing to 19 min.", "r²SCAN single point, 33 runs (spin-polarised): from 24 s (42 atoms, 9 k-points, cell with vacuum) to 15 min (70 atoms, 100 k-points, cell with vacuum) on 16 vCPUs, summing to 2.1 h.", "r²SCAN single point, 2 runs (14 atoms, spin-polarised): 33 s (200 k-points) and 51 s (225 k-points) on 4 vCPUs (AMD EPYC).", "r²SCAN single point (140 atoms, 50 k-points, spin-polarised, cell with vacuum): 16 min on 32 vCPUs (Intel Xeon).", "r²SCAN relaxation in a fixed cell, 13 runs (spin-polarised, cell with vacuum): from 1.8 min (42 atoms, 16 k-points, 8 steps) to 23 min (140 atoms, 9 k-points, 14 steps) on 16 vCPUs (AMD EPYC), summing to 85 min.", "r²SCAN single point with band energies, 5 runs (spin-polarised, cell with vacuum): from 4.6 min (70 atoms, 25 k-points, bands at 38 k-points) to 15 min (140 atoms, 15 k-points, bands at 22 k-points) on 16 vCPUs (AMD EPYC), summing to 46 min.", "r²SCAN single point with band energies, 2 runs (14 atoms, bands at 1 k-point, spin-polarised): 11 s (4×4×4 k-mesh) and 13 s (5×5×5 k-mesh) on 4 vCPUs (AMD EPYC).", "HSE06 single point with band energies (14 atoms, 4×4×4 k-mesh, bands at 3 k-points, spin-polarised): 50 s on 16 vCPUs (AMD EPYC).", "HSE06 single point, 2 runs (42 atoms, spin-polarised, cell with vacuum): 32 min (9 k-points) and 2.1 h (16 k-points) on 16 vCPUs (AMD EPYC).", "HSE06 single point, 4 runs (84 atoms, spin-polarised, cell with vacuum): from 89 min (4 k-points) to 2.0 h (6 k-points) on 32 vCPUs (AMD EPYC), summing to 6.8 h.", "Together these used 343 vCPU-hours.", "These runs were for 6 cuts of its faces together."]}}